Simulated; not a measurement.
{"material": "R-3m PtCoO₂(0001) on Fd-3m LaRu₂(111)", "family": "joints between two conductors", "design": {"substrate": "LaRu2", "film": "PtCoO2", "fit": 1}, "method": "One abrupt interface between two stoichiometric slabs in vacuum, at 0 K, with the film strained to the substrate. Indices are on the axes of each space group's standard setting. Each crystal was relaxed beforehand in r²SCAN+rVV10 in VASP. The learned potential PET-MAD ranked its faces and endings, and with D3 chose the arrangement, and but for magnetic metals and some other magnets set the film's thinning and inner displacements and each slab's far face, which DFT holds as they are. r²SCAN+rVV10 in our DFT code (PAW, 480 eV, dipole correction) relaxed up to 6 Å on each side of the interface, and the same atoms of each slab alone, for up to three pairs of endings. The values are those of the pair with the highest work of separation less the cost of its two cuts, which is the potential's less what the bare slabs gain in DFT.", "check_against_measurements": {"summary": "The works were compared with published values for 30 pairs. The 6 pairs of solid elements, whose values rest on estimated surface energies, were 0.27 J/m² off (root mean square), but the 24 of a metal on a carbide, nitride or boride, mostly measured as liquid drops and then raised by 28% (the median by which the solid metals' calculated surface energies exceed their liquids' measured surface tensions), were 1.3 J/m² too high on average, and their differences hardly beat predicting none (1.15 against 1.26 J/m²). The work functions of 41 faces, nearly all of elements, were 0.31 eV off, and 0.11 eV too low on average. Works between other compounds, and the distance, are unchecked. About a fifth of the library was added after this comparison: most of its magnets, ordered alloys and semimetals, every crystal of over 24 atoms, and those with Pr, Nd or a noble gas.", "properties": {"work of separation": {"bar": "missed, with an error in a change of 1.18 J/m², against a bar of 0.45 and 1.44 for predicting no change", "least_change_taken_as_resolved": "1.45 J/m²"}, "contact potential": {"bar": "missed, with an error in a change of 0.41 eV, against a bar of 0.30 and 0.82 for predicting no change", "least_change_taken_as_resolved": "0.45 eV"}}}, "warnings": ["Nothing tests how far the two crystals would react in time, or whether this interface could be grown. Other faces, endings or oxygen contents can give very different values."], "substrate": {"formula": "LaRu2", "space_group": "Fd-3m", "lattice_lengths_A": [7.657, 7.657, 7.657], "face": "(111)", "cells_in_the_ending": 1, "outer_planes_before_relaxing": "Ru, La at 0.6 Å, Ru₃ at 2.2 Å", "on_the_relaxed_bare_face": "each element's outermost atom lies at a depth of 0.0 Å for La and 0.0 Å for Ru", "bare_work_function_eV": 2.82}, "film": {"formula": "PtCoO2", "space_group": "R-3m", "lattice_lengths_A": [2.815, 2.815, 17.819], "face": "(0001)", "cells_in_the_ending": 1, "outer_planes_before_relaxing": "Pt, O at 2.0 Å, Co at 3.0 Å", "on_the_relaxed_bare_face": "each element's outermost atom lies at a depth of 0.0 Å for Pt, 2.1 Å for O and 3.1 Å for Co", "note": "The lattice lengths are the unstrained crystal's, and the bare levels the strained film's.", "bare_work_function_eV": 5.65}, "fit": "4 cells of PtCoO₂(0001) on 1 of LaRu₂(111), with [11-20] along [10-1], in 25.4 Å² and 50 atoms; the film is strained by −3.8% and −3.8% in the plane and +1.8% along its normal", "values": {"work_of_separation_J_per_m2": 4.38, "shortest_distance_across_A": 2.58, "contact_potential_eV": 2.83}, "standard_errors": {}, "definitions": {"work_of_separation_J_per_m2": "The energy to part the interface into two relaxed slabs, with the film still strained.", "shortest_distance_across_A": "The shortest distance between an atom of the substrate and one of the film.", "contact_potential_eV": "The film's work function less the substrate's, on the bare faces that join."}, "search": ["the learned potential PET-MAD, with D3's dispersion, relaxed 64 placings of 4 pairs of endings, and has a work of separation of 4.65 J/m² for this one", "LaRu₂ ends, before relaxing and in one cell of its face, in Ru, La at 0.6 Å, Ru₃ at 2.2 Å", "PtCoO₂ ends, before relaxing and in one cell of its face, in Pt, O at 2.0 Å, Co at 3.0 Å"], "other_endings": ["in the same DFT with PtCoO₂ ending in O, Co at 1.0 Å, O at 1.9 Å, which ranks 0.13 J/m² behind: contact potential +5.15 eV and work of separation 4.33 J/m², with a bare work function of 7.97 eV for PtCoO₂ and O–Ru nearest across (its joined cell's furthest atom, of Ru, moved 0.44 Å)", "in the same DFT with LaRu₂ ending in La, Ru₃ at 1.7 Å and PtCoO₂ ending in O, Co at 1.0 Å, O at 1.9 Å, which ranks 0.82 J/m² behind: contact potential +5.88 eV and work of separation 3.62 J/m², with a bare work function of 2.08 eV for LaRu₂, a bare work function of 7.97 eV for PtCoO₂ and O–La nearest across (its joined cell's furthest atom, of La, moved 0.61 Å)"], "bonding": "shortest distance across 2.58 Å (Pt–La, the film's atom first); contacts within 1.17 times their covalent radii and 0.7 Å of both atoms' shortest: Pt–La 3.9 per nm² at 2.58 Å, Pt–Ru 11.8 per nm² at 2.69–2.70 Å", "structure": {"cell_A": [[5.415, 0.0, 0.0], [-2.707, 4.689, 0.0], [0.0, 0.0, 38.4]], "symbols": "La Ru Ru Ru La Ru La Ru Ru Ru La Ru La Ru Ru Ru La Ru O Co O Pt O Co O Pt O Co O Pt O Co O Pt O Co O Pt O Co O Pt O Co O Pt O Co O Pt", "substrate_atoms": 18, "positions_from_the_learned_potential_A": [[2.7, 4.69, 6.81], [1.37, 2.32, 8.32], [4.06, 2.33, 8.32], [2.7, 0.0, 8.32], [2.7, 4.68, 10.06], [-0.01, 3.12, 10.5], [2.7, 1.56, 11.14], [-1.35, 3.91, 12.78], [1.35, 3.91, 12.78], [0.0, 1.56, 12.78], [2.71, 1.56, 14.5], [-2.7, 4.69, 14.87], [0.0, 3.12, 15.61], [4.15, 0.73, 17.23], [1.28, 0.74, 17.23], [2.71, 3.23, 17.23], [0.01, 3.13, 18.95], [2.72, 1.57, 19.06], [1.35, 2.34, 31.59], [2.71, 3.12, 30.67], [-1.35, 3.91, 29.62], [-1.36, 3.9, 27.64], [-1.36, 3.91, 25.65], [1.36, 2.34, 24.63], [2.7, 3.14, 23.62], [2.7, 3.13, 21.23], [4.06, 2.34, 31.59], [-0.0, 3.12, 30.67], [1.35, 3.91, 29.62], [1.35, 3.9, 27.64], [1.35, 3.91, 25.65], [4.05, 2.34, 24.63], [-0.01, 3.13, 23.69], [-0.01, 3.14, 21.56], [-0.0, 4.69, 31.59], [4.06, 0.78, 30.67], [-0.0, 1.56, 29.62], [-0.01, 1.56, 27.64], [-0.0, 1.56, 25.65], [2.7, 0.01, 24.63], [4.06, 0.78, 23.62], [4.05, 0.8, 21.24], [2.71, 4.69, 31.59], [1.35, 0.78, 30.67], [2.71, 1.56, 29.62], [2.7, 1.56, 27.64], [2.7, 1.56, 25.65], [5.41, 0.0, 24.61], [1.34, 0.78, 23.62], [1.35, 0.8, 21.23]], "relaxed_positions_A": [[2.7, 4.69, 6.81], [1.37, 2.32, 8.32], [4.06, 2.33, 8.32], [2.7, 0.0, 8.32], [2.7, 4.68, 10.06], [-0.01, 3.12, 10.5], [2.7, 1.56, 11.14], [-1.35, 3.91, 12.78], [1.35, 3.91, 12.78], [0.0, 1.56, 12.78], [2.7, 1.57, 14.48], [-2.72, 4.7, 14.85], [-0.03, 3.15, 15.59], [4.19, 0.71, 17.24], [1.27, 0.76, 17.24], [2.68, 3.23, 17.24], [0.0, 3.13, 19.0], [2.73, 1.56, 19.04], [1.36, 2.35, 31.63], [2.72, 3.13, 30.71], [-1.34, 3.91, 29.65], [-1.35, 3.91, 27.68], [-1.35, 3.91, 25.68], [1.36, 2.34, 24.65], [2.71, 3.13, 23.64], [2.73, 3.11, 21.26], [4.07, 2.35, 31.63], [0.01, 3.13, 30.71], [1.36, 3.91, 29.65], [1.36, 3.91, 27.68], [1.36, 3.91, 25.68], [4.06, 2.34, 24.65], [0.0, 3.13, 23.72], [0.03, 3.12, 21.58], [0.01, 4.69, 31.63], [4.07, 0.78, 30.71], [0.01, 1.56, 29.65], [0.01, 1.56, 27.68], [0.0, 1.56, 25.68], [2.71, 0.01, 24.65], [4.07, 0.78, 23.64], [4.06, 0.79, 21.24], [2.72, 4.69, 31.63], [1.36, 0.78, 30.71], [2.72, 1.56, 29.65], [2.71, 1.56, 27.68], [2.71, 1.56, 25.68], [5.42, -0.0, 24.64], [1.35, 0.78, 23.64], [1.39, 0.79, 21.26]], "largest_force_eV_per_A": 0.061}, "run_times": ["structure search with the learned potential PET-MAD and D3 (50 atoms): 132 s on 16 vCPUs (Intel Xeon).", "r²SCAN+rVV10 relaxation of a slab in our DFT code, 5 runs (32 to 50 atoms): 38 to 288 s each on 16 vCPUs (AMD EPYC).", "r²SCAN+rVV10 single point of a slab in our DFT code, 5 runs (32 to 50 atoms): 32 to 171 s each on 16 vCPUs (AMD EPYC, Intel Xeon).", "r²SCAN+rVV10 relaxation of a slab in our DFT code, 2 runs (18 atoms): 108 to 142 s each on 16 vCPUs (AMD EPYC).", "r²SCAN+rVV10 single point of a slab in our DFT code, 2 runs (18 atoms): 51 to 75 s each on 16 vCPUs (AMD EPYC)."]}